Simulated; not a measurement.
{"formula": "Sr2FeSbO6", "space_group": "P-1", "property": "magnetic ordering temperature, exchange couplings and magnons", "method": {"name": "r²SCAN linear response, with a classical Monte Carlo", "program": "The DFT code and UppASD 6.0.2", "known_error": "On insulators it came within a fifth of the measured ordering temperature for 10 of 16 in our first test, but within a quarter for only 3 of 11 in a second, where it gave 0.5 to 5 times the measured one."}, "notes": ["These values belong to the calculated collinear order, which may well not be the real one, and another order would have others.", "The spins are turned slightly, with all the electrons free to relax, and the energy is mapped on E = −Σ J e·e over pairs of unit vectors, so a positive J favours parallel spins.", "The response is on a k-mesh of 75 points, with 212 empty bands and a smearing of 0.05 eV.", "The response leaves out the U with which the crystal was relaxed.", "The model leaves out anisotropy, which can hold a collinear order against a small gain.", "The Curie–Weiss temperature is much rougher than an ordering temperature, and can have the wrong sign where couplings compete.", "A coupling's neighbours are the number of such pairs that an atom of its first site has, on average.", "With the same couplings, quantum spins S would have mean-field and Curie–Weiss temperatures (S + 1)/S times as large as these classical ones.", "For Cr, Mn, Fe and Ni, r²SCAN's couplings are about 1.1 to 1.7 times too strong (judging by Alaei et al., arXiv:2504.15764). Classical spins order too low, which partly hides that in the temperature.", "The values leave out spin–orbit coupling.", "The remaining notes are on the crystal's structure and ground state.", "The crystal's structure is within 0.1 Å of space group C2/m.", "In our tests on oxides, the gap in r²SCAN with a U missed measured ones by 0.5 eV on average, and was about as often too wide as too narrow.", "r²SCAN+U can choose the wrong magnetic order, or give one to a crystal that really has none."], "caution": "Some of these results are doubtful; see the notes after them.", "structure": {"cell": {"a": 5.601, "b": 5.602, "c": 5.603, "alpha": 89.69, "beta": 60.04, "gamma": 60.01}, "sites": [["Sr", "2i", 0.4976, 0.7527, 0.2524], ["Fe", "1a", 0, 0, 0], ["Sb", "1g", 0, 0.5, 0.5], ["O", "2i", 0.0017, 0.7751, 0.7185], ["O", "2i", 0.0483, 0.6964, 0.2009], ["O", "2i", 0.4956, 0.2267, 0.2776]], "relaxed_in": "r²SCAN+U (U = 2.5 eV on Fe)", "starting_structure": "a calculated one from the Alexandria database"}, "values": {"neel_temperature_K": null, "mean_field_temperature_K": null, "curie_weiss_temperature_K": -296, "model_keeps_the_order": false, "magnon_bandwidth_meV": null, "mean_spins_with_what_they_induce_μB": {"Fe": 4.92}, "chief_couplings": [{"pair": "Fe–Fe", "distance_Å": 5.6, "neighbours": 10, "spins": "60% opposed", "J_meV": -6.85}, {"pair": "Fe–Fe", "distance_Å": 5.64, "neighbours": 2, "spins": "opposed", "J_meV": -6.14}, {"pair": "Fe–Fe", "distance_Å": 7.95, "neighbours": 2, "spins": "parallel", "J_meV": 0.79}, {"pair": "Fe–Fe", "distance_Å": 7.95, "neighbours": 2, "spins": "parallel", "J_meV": 0.57}]}, "ground_state": {"method": "r²SCAN+U", "program": "dft", "energy_above_hull_meV_per_atom": 0, "magnetic_order": "antiferromagnetic"}, "notes_on_the_results": {"notes": ["In this calculation it is an insulator.", "All of one atom's couplings add up to: Fe +28.7 meV. In such a sum each counts as positive where it favours this order. The model fades them out between 7 and 14 Å, and each sum is of the faded ones, though the chief couplings are given whole. In the model, parallel spins lie 53 meV per spin above this order, with the structure held.", "Cooled in UppASD, the model ends in another collinear order, 1.6 meV per spin below this order. That gain is 9.9% of the cooled state's energy. In that state the Fe–Fe pairs at 5.60 Å that are parallel in this order have a mean cosine of −1.00, and the Fe–Fe pairs at 5.60 Å that are opposed in this order have a mean cosine of +0.33.", "In a classical Monte Carlo (UppASD) the cooled state orders at 61 K, against 123 K in mean field. Since that state isn't the collinear order that was calculated, neither of its temperatures is given as a value. Couplings from small turns may not hold so far from the calculated order, so they suggest only that turning some spins would lower it.", "In our tests this response put near neighbours' couplings up to about 4 meV too far in favour of the order that it started from. With couplings as weak as these, that can decide whether the order is stable, and raise its temperature and its magnons' energies and speeds.", "The remaining notes are on the crystal's structure and ground state.", "The crystal's relaxation began in space group R-3 with 10 atoms in the primitive cell, and didn't keep that symmetry."]}, "run_times": {"this_property": ["r²SCAN single point (20 atoms, 64 k-points, spin-polarised, light settings): 16 s on 16 vCPUs (Intel Xeon).", "r²SCAN single point with exchange couplings (20 atoms, 75 k-points, spin-polarised): 4.6 min on 16 vCPUs (Intel Xeon).", "UppASD, classical Heisenberg Monte Carlo temperature scan with the model's ground state (2 spins and 86 couplings per cell, supercells of some thousands of spins): 33 s on 16 vCPUs (AMD EPYC).", "Together these used 86 vCPU-minutes."]}}